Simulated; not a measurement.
{"material": "amorphous Al₇₆B₂₄ oxide", "family": "silicate glasses and oxynitrides", "design": {"base": "Al", "second": "B", "second_percent": 24, "third": null, "third_percent": 0, "fourth": null, "fourth_percent": 0, "nitrogen": 0}, "nominal_atomic_percent": {"Al": 30.4, "B": 9.6, "O": 60.0}, "method": "One cell of this glass, which learned potentials quenched from the melt and DFT then relaxed. One cell's values scatter about the glass's. Springs kept the hot anions from pairing. So fast a quench leaves more disorder than a real glass has, and the composition may really crystallise or unmix. VASP then calculated the cells in r²SCAN+rVV10 at one k-point, without spin. A cell counts as relaxed if no force is over 0.15 eV/Å. A learned potential proposes how the ions follow a strain or a field, and directions in which it slides are pinned. That can leave one cell's modulus a fifth too high. The moduli are Voigt's averages, an upper bound. Neighbours are counted within 1.32 times the cation's usual distance to its three nearest anions, and their means are over the cations. The mean bond length averages each kind of bond's median. The formation energy is from the elements' crystals and molecules, whose runs had their own cutoff and k-meshes, with no correction. The electrons' responses are plain r²SCAN's. The spectrum is of independent electrons on a finer mesh, with the empty bands raised by HSE06's shift. Tauc's line is fitted where α is 30,000 to 200,000 per cm, and no gap is given where it ends well below the cells' lowest transitions. The index is at 633 nm, from ε∞ in a finite field, with that spectrum's dispersion.", "check_against_measurements": {"summary": "Against measurements on dense films and bulk glasses of oxides and oxynitrides, this method's mean error, and its root-mean-square error in a change, were: density 1% low and 5% (45 cases); Young's modulus 18% low and 21% (29 cases); index 1% high and 3% (34 cases); dielectric constant κ 3% low and 37% (76 cases); Tauc gap 13% low and 23% (31 cases, and 1 with no value). Over amorphous materials of all sorts, they were 1% high and 2% for 50 bond lengths, and 1% high and 13% for 53 coordination numbers. No formation energy or thermal conductivity was compared.", "properties": {"density": {"bar": "met", "least_change_taken_as_resolved": "12%"}, "Young's modulus": {"bar": "missed, with an error in a change of 21% (23% among films), against a bar of 11% and 64% for predicting no change", "least_change_taken_as_resolved": "26%"}, "refractive index": {"bar": "missed, with an error in a change of 4.1% among films, against a bar of 3.5% and 19% for predicting no change", "least_change_taken_as_resolved": "7%"}, "dielectric constant κ": {"bar": "missed, with an error in a change of 37% (45% among films), against a bar of 15% and 90% for predicting no change", "least_change_taken_as_resolved": "57%"}, "Tauc gap": {"bar": "missed, with an error in a change of 23%, against a bar of 9% and 39% for predicting no change", "least_change_taken_as_resolved": "26%"}, "mean bond length": {"bar": "missed, with an error in a change of 2.7% among films, against a bar of 2% and 22% for predicting no change", "least_change_taken_as_resolved": "4%"}, "mean coordination number": {"bar": "missed, with an error in a change of 13% (15% among films), against a bar of 10% and 69% for predicting no change", "least_change_taken_as_resolved": "17%"}}}, "atoms_in_the_cell": {"Al": 30, "B": 10, "O": 60}, "density_g_per_cm3": 2.848, "youngs_modulus_gpa": 128.98, "mean_coordination": 4.2, "mean_bond_length_angstrom": 1.722, "formation_energy_ev_per_atom": -3.038, "bulk_modulus_gpa": 90.357, "shear_modulus_gpa": 51.098, "failures": [], "structure_from_the_learned_potential": {"cubic_cell_side_angstrom": 10.322, "positions_angstrom": {"Al": [[6.122, 5.86, 5.607], [7.925, 4.737, 3.198], [9.209, 8.394, 6.916], [6.613, 9.125, 8.122], [9.015, 5.332, 6.423], [2.662, 6.027, 10.003], [3.77, 3.766, 3.114], [7.693, 9.683, 3.178], [6.862, 7.197, 2.669], [1.461, 2.303, 2.809], [0.769, 6.815, 4.899], [3.632, 8.754, 9.131], [10.039, 5.526, 9.702], [3.583, 6.142, 5.285], [2.716, 2.308, 5.771], [6.409, 2.31, 1.794], [0.615, 8.487, 9.877], [7.407, 4.803, 0.309], [2.568, 6.718, 2.57], [1.236, 9.703, 7.41], [4.162, 4.139, 7.689], [9.332, 2.785, 1.26], [0.191, 0.071, 2.273], [9.947, 7.424, 2.018], [0.32, 0.474, 4.889], [5.772, 1.739, 7.09], [5.273, 6.508, 9.353], [5.867, 10.08, 0.762], [3.92, 10.296, 6.439], [1.105, 3.694, 7.99]], "B": [[7.727, 6.299, 8.137], [5.251, 2.771, 9.902], [3.082, 2.51, 0.495], [8.036, 0.811, 9.651], [8.039, 0.821, 7.205], [0.165, 4.822, 3.274], [5.317, 8.533, 4.762], [9.645, 3.282, 5.553], [1.44, 1.253, 9.525], [4.524, 8.033, 1.271]], "O": [[3.502, 5.498, 3.62], [10.096, 2.114, 5.172], [9.062, 5.758, 8.234], [1.943, 0.768, 6.179], [7.954, 9.793, 6.895], [4.285, 9.301, 0.359], [7.945, 3.165, 2.354], [0.844, 2.316, 8.952], [2.252, 7.753, 9.633], [5.216, 8.038, 8.532], [6.509, 8.585, 4.062], [0.309, 1.604, 1.467], [1.071, 10.299, 9.157], [4.677, 4.922, 6.118], [2.016, 5.734, 1.268], [4.52, 9.549, 5.011], [2.601, 3.518, 7.085], [2.988, 9.361, 7.615], [1.285, 5.082, 9.059], [1.015, 7.47, 3.25], [0.283, 9.049, 1.233], [9.993, 6.998, 0.256], [2.577, 2.915, 4.168], [0.838, 5.108, 4.395], [8.379, 8.134, 2.516], [5.965, 8.259, 1.496], [8.268, 1.55, 0.408], [7.152, 9.994, 9.697], [1.389, 0.619, 3.473], [7.393, 1.763, 6.486], [2.209, 6.955, 5.823], [2.533, 1.356, 0.021], [0.255, 3.63, 2.625], [9.102, 4.245, 0.161], [5.39, 2.946, 8.326], [7.16, 5.703, 1.741], [9.274, 0.026, 3.593], [9.484, 5.675, 2.8], [3.954, 5.54, 8.705], [5.037, 7.264, 5.352], [6.241, 3.56, 0.246], [9.557, 6.929, 5.828], [8.572, 1.154, 8.43], [0.091, 9.462, 6.001], [3.726, 7.988, 2.406], [0.111, 8.394, 8.173], [6.664, 0.472, 2.242], [8.703, 4.154, 4.984], [7.742, 7.702, 7.882], [5.438, 0.069, 7.564], [5.338, 3.163, 2.898], [4.342, 1.745, 6.09], [3.887, 3.292, 10.049], [6.911, 5.895, 9.282], [7.268, 5.605, 6.871], [4.368, 6.785, 0.464], [6.904, 5.902, 4.082], [2.808, 2.909, 1.772], [5.403, 1.502, 0.299], [10.129, 3.915, 6.75]]}}, "structure_relaxed_by_dft": {"cubic_cell_side_angstrom": 10.306, "positions_angstrom": {"Al": [[6.099, 5.839, 5.606], [7.904, 4.726, 3.2], [9.192, 8.374, 6.9], [6.605, 9.117, 8.108], [8.991, 5.315, 6.416], [2.656, 6.014, 9.986], [3.772, 3.776, 3.104], [7.684, 9.668, 3.184], [6.847, 7.185, 2.672], [1.481, 2.296, 2.792], [0.759, 6.81, 4.901], [3.624, 8.74, 9.127], [10.026, 5.517, 9.689], [3.565, 6.136, 5.294], [2.711, 2.311, 5.753], [6.409, 2.3, 1.803], [0.605, 8.47, 9.863], [7.401, 4.796, 0.312], [2.557, 6.711, 2.569], [1.233, 9.668, 7.401], [4.149, 4.119, 7.693], [9.337, 2.78, 1.259], [0.206, 0.068, 2.265], [9.924, 7.404, 2.019], [0.337, 0.466, 4.88], [5.776, 1.744, 7.04], [5.264, 6.501, 9.339], [5.857, 10.066, 0.769], [3.899, 10.293, 6.428], [1.093, 3.686, 7.978]], "B": [[7.712, 6.286, 8.129], [5.263, 2.764, 9.878], [3.095, 2.503, 0.475], [8.024, 0.817, 9.64], [8.034, 0.837, 7.172], [0.166, 4.808, 3.273], [5.293, 8.525, 4.761], [9.622, 3.263, 5.546], [1.425, 1.249, 9.509], [4.509, 8.031, 1.281]], "O": [[3.495, 5.503, 3.62], [10.096, 2.098, 5.176], [9.051, 5.748, 8.223], [1.959, 0.758, 6.164], [7.967, 9.783, 6.893], [4.269, 9.3, 0.365], [7.945, 3.159, 2.349], [0.827, 2.32, 8.952], [2.243, 7.738, 9.621], [5.209, 8.036, 8.529], [6.497, 8.585, 4.072], [0.337, 1.596, 1.444], [1.044, 10.282, 9.141], [4.653, 4.904, 6.116], [2.014, 5.718, 1.269], [4.469, 9.523, 4.999], [2.59, 3.498, 7.083], [2.986, 9.36, 7.622], [1.286, 5.077, 9.043], [1.006, 7.455, 3.25], [0.287, 9.027, 1.232], [9.963, 6.986, 0.257], [2.579, 2.927, 4.153], [0.83, 5.102, 4.401], [8.365, 8.12, 2.522], [5.954, 8.255, 1.503], [8.276, 1.537, 0.423], [7.139, 9.982, 9.68], [1.405, 0.615, 3.463], [7.393, 1.761, 6.418], [2.191, 6.949, 5.838], [2.548, 1.352, 10.293], [0.263, 3.613, 2.623], [9.094, 4.236, 0.162], [5.4, 2.932, 8.3], [7.146, 5.696, 1.742], [9.272, 0.024, 3.586], [9.466, 5.662, 2.793], [3.946, 5.535, 8.689], [5.022, 7.246, 5.35], [6.249, 3.547, 0.244], [9.525, 6.915, 5.811], [8.52, 1.201, 8.411], [0.1, 9.439, 5.989], [3.704, 7.991, 2.413], [0.106, 8.365, 8.159], [6.656, 0.477, 2.25], [8.679, 4.136, 4.973], [7.721, 7.69, 7.858], [5.444, 0.072, 7.519], [5.348, 3.182, 2.9], [4.338, 1.756, 6.061], [3.891, 3.297, 10.009], [6.899, 5.89, 9.278], [7.246, 5.58, 6.866], [4.355, 6.779, 0.465], [6.889, 5.898, 4.084], [2.828, 2.9, 1.758], [5.394, 1.497, 0.308], [10.103, 3.905, 6.745]]}}, "run_times": ["melt and quench on the learned potential PET-MAD-S 1.6 (with VASP's single points, to correct its pressure), 4 runs (100 atoms): 2,738 to 7,703 s each on 4 vCPUs (AMD EPYC, Intel Xeon).", "r²SCAN+rVV10 relaxation in VASP, 6 runs (100 atoms): 159 to 470 s each on 16 vCPUs (AMD EPYC, Intel Xeon).", "r²SCAN response to a field in VASP, 4 runs (100 atoms): 382 to 1,039 s each on 16 vCPUs (AMD EPYC, Intel Xeon).", "r²SCAN+rVV10 force constants in VASP, 4 runs (100 atoms): 340 to 530 s each on 16 vCPUs (AMD EPYC, Intel Xeon).", "r²SCAN+rVV10 elastic constants in VASP, 6 runs (100 atoms): 475 to 776 s each on 16 vCPUs (AMD EPYC, Intel Xeon).", "HSE06 levels in VASP, 4 runs (100 atoms): 84 to 142 s each on 16 vCPUs (AMD EPYC, Intel Xeon).", "r²SCAN optical spectrum in VASP, 4 runs (100 atoms): 263 to 545 s each on 16 vCPUs (AMD EPYC, Intel Xeon).", "melt and quench on the learned potential PET-MAD-S 1.6, 2 runs (100 atoms): 7,565 to 7,659 s each on 4 vCPUs (AMD EPYC)."]}